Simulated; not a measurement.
{"fragment": "F", "formula": "F", "covered_by": "C*, 15 in the cell, or 10.7 a nm²", "face": "Al₃Ti(110)", "about": "Part of a network of reactions for the thermal atomic layer deposition of Al3Ti on itself. The slab was cut from the crystal at rev-vdW-DF2's lattice (a = 3.833, c = 8.610 Å), and is 8.1 Å thick, with its lowest 57% of atoms held and Al outermost. In rev-vdW-DF2 it had the lowest surface energy of 23 endings of 9 low-index faces that aren't polar, each in its smallest cell, at chemical potentials midway between those of the film's equilibria with its two neighbouring solids. In rev-vdW-DF2's tests of this slab with Cl, CO and an adatom, a finer k-mesh than the energies' moved an energy of adsorption by up to 0.03 eV (1.9%), a wider cell (where the site was the same) by 0.007 eV (0.5%), and more held layers by 0.07 eV (4.5%), where the percentages are of those energies' mean size.", "method": "Plane-wave PAW DFT in our DFT code. rev-vdW-DF2 made the structures and vibrations, from starts that learned potentials proposed, and r²SCAN+rVV10, optB88-vdW and RPBE are single points on those structures. optB88-vdW is close kin to rev-vdW-DF2, so their agreement shows little. RPBE has no dispersion, so it binds large fragments too weakly, to the slab and to each other. A star marks what is adsorbed. Energies are electronic, with no zero-point energy unless they say so. PET-MAD ran with D3 dispersion. The slab is Al66Ti18, with its lowest 48 atoms held, in a cell of 1.40 nm² by 25 Å, with a dipole correction. Its k-mesh is 2×2 shifted for structures and 3×3 shifted for energies, which are extrapolated from a Gaussian smearing of 0.2 eV. Each energy had a search for lower electronic states. rev-vdW-DF2's also tested for a magnet, and the other methods have spin only where it found one. In a bond or a structure the slab's atoms are marked (s) and the layer's (l), and z is from the slab's highest atom under the layer alone. Atoms count as bonded within 1.22 times the sum of their covalent radii plus 0.1 Å, and hollows of different stacking aren't told apart. Wavenumbers are with the slab held still, so by the reduced mass the stretch of a bond to one of its atoms is too low, by up to about half where that atom is much the lighter. The layer is held still too, so the stretch of a heavy atom's bond to one of its light atoms can be several times too low. The layer's copies are spectators, and whatever the equation names is added to them. Every structure has that same count, which stay whole on the slab but are arranged anew, and its energy is taken against the layer alone, as its own search arranged it, which needn't be the lowest way. What is added can squeeze the spectators into the rest of a small cell, which can cost more than on a wide face at this coverage. Only a metal atom that is added, bare or in a complex, may bond to spectators, and not if one of its ligands is their like. Any other bond to one counts as another species, and so as another step. Whether such a layer would form, or last at a process's temperature, isn't tested here.", "the_layer_alone_in_rev-vdW-DF2": {"copies_by_their_bonds": {"C to 4 Al and 1 Ti": 6, "C to 3 Al and 1 Ti": 4, "C to 4 Al and 2 Ti": 3, "C to 5 Al and 1 Ti": 2}, "copies_under_a_slab_atom": 9, "it_rebuilds_the_face": "It moves atoms of the slab by up to about 1.7 Å."}, "known_errors": ["Against 9 binding energies of H, O and small molecules on Ru, Rh and Ir, derived from measurements, the mean absolute error was 0.33 eV (29% of the mean size) in rev-vdW-DF2, 0.49 (43%) in r²SCAN+rVV10, 0.33 (29%) in optB88-vdW and 0.29 (25%) in RPBE. In rev-vdW-DF2, all of them were too strong. RPBE's error is mostly that of NH₃ and two alkanes, which it binds too weakly or not at all. In rev-vdW-DF2, 7 differences between them of over 0.2 eV (0.61 on average) were 25% off, and 100% had the right sign. So rev-vdW-DF2 missed our pass mark (0.2 eV and 25%, with differences under 50% off and 85% right in sign). Trends between faces are barely tested. No measured case had a halogen, a precursor or a large ligand, or was on Mo or a compound.", "That check is of clean faces. Among spectators only two values were checked, water's binding among O on Ru and CO's barrier to burning among O on Rh (with 0.44 of a layer, against the measured 0.5), and the mean absolute error was 0.18 eV (20% of the mean size) in rev-vdW-DF2, 0.33 (37%) in r²SCAN+rVV10, 0.18 (21%) in optB88-vdW and 0.27 (30%) in RPBE. These are too few for a pass.", "A lower arrangement may exist. A fragment that is no step's reactant has seldom had such a start.", "Of 161 random states and tops on covered faces, a search twice as long from another seed found one lower by over 0.1 eV for 29 (18%), by 1.12 eV at most, and only a higher one for 25. It found one for 1 of the 2 that had none.", "In 14 random cases with no spin in the narrower cells, VASP's r²SCAN+rVV10 gave the saddles' heights over their two ends within 0.008 eV of this program's on average (1.0% of their mean size), and 0.04 eV at worst."], "search": "The learned potential PET-MAD relaxed 124 starts, and then 64 changes to the lowest. Some were set aside, as two spectators came within bonding distance (48 starts); one of the slab's atoms left its site (1 start). Another learned potential relaxed the lowest again. DFT relaxed 5 of the proposed structures.", "reaction": "F(g) → F*", "its_energy_eV": {"covered": {"rev-vdW-DF2": -6.4, "r²SCAN+rVV10": -6.4, "optB88-vdW": -6.41, "RPBE": -5.97, "range": "0.44 eV, 7% of their mean size (0.01 eV without RPBE)", "signs": "agree"}, "clean": {"rev-vdW-DF2": -5.39, "r²SCAN+rVV10": -5.25, "optB88-vdW": -5.4, "RPBE": -4.92}}, "rise_from_the_clean_face_eV": {"rev-vdW-DF2": -1.0, "r²SCAN+rVV10": -1.15, "optB88-vdW": -1.01, "RPBE": -1.05, "range": "0.15 eV, 14% of their mean size (0.15 eV without RPBE)", "signs": "agree"}, "in_rev-vdW-DF2": {"bonded": "F to 2 Al", "bonded_on_the_clean_face": "F to 2 Al", "bonds_to_the_slab_Å": {"F1–Al(s)": [1.87, 1.94]}, "bader_charge_e": "not given, as its basins were doubtful", "work_function_eV": {"the_layer_alone": 4.12, "with_it": 4.09}, "wavenumbers_cm-1": "163 228 402", "to_the_nearest_spectators_Å": ["F1–C(l) 2.69", "F1–C(l) 3.36", "F1–C(l) 3.36"], "structure_Å": "F1 0.00 0.00 0.88; Al(s) -1.37 0.39 -0.33; Al(s) 1.38 -0.15 -0.48; C(l) 0.06 0.49 -1.77; C(l) -2.40 -1.00 -1.26; C(l) 2.65 1.58 -0.46"}, "notes_on_the_results": {"doubts": ["F*, with the layer, moves an atom of the slab by about 1.5 Å, so it doesn't simply lie on the face as that was cut."]}, "run_times": ["a search for a fragment's layers with the learned potential PET-MAD (108 atoms): 3,898 s on 16 vCPUs (AMD EPYC).", "anneals by molecular dynamics, and relaxations with a learned potential, and not DFT (99 atoms): 114 s on one shared H100.", "relaxations with a learned potential, and not DFT, 2 runs (99 to 100 atoms): 2 s each on one shared H100.", "rev-vdW-DF2 relaxation of a slab in our DFT code, 10 runs (99 to 100 atoms): 70 to 141 s each on 16 vCPUs (AMD EPYC, Intel Xeon).", "rev-vdW-DF2 single point on a slab in our DFT code, with a search for lower electronic states, 6 runs (99 to 100 atoms): 22 to 460 s each on 16 vCPUs (AMD EPYC, Intel Xeon).", "a search for a fragment's poses with the learned potential PET-MAD (85 atoms): 71 s on 16 vCPUs (Intel Xeon).", "a search for a fragment's poses among spectators with the learned potential PET-MAD (100 atoms): 822 s on 16 vCPUs (AMD EPYC).", "r²SCAN+rVV10 single point on a slab in our DFT code, with a search for lower electronic states, 3 runs (99 to 100 atoms): 111 to 358 s each on 16 vCPUs (AMD EPYC, Intel Xeon).", "optB88-vdW single point on a slab in our DFT code, with a search for lower electronic states, 3 runs (99 to 100 atoms): 38 to 164 s each on 16 vCPUs (AMD EPYC, Intel Xeon).", "RPBE single point on a slab in our DFT code, with a search for lower electronic states, 3 runs (99 to 100 atoms): 30 to 88 s each on 16 vCPUs (AMD EPYC, Intel Xeon).", "rev-vdW-DF2 force constants of an adsorbate by finite differences in our DFT code (100 atoms): 104 s on 16 vCPUs (AMD EPYC)."]}